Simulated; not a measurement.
{"formula": "Ba2Ac2Mn4O11", "space_group": "Cmmm", "property": "electric field gradients and quadrupole couplings", "method": {"name": "r²SCAN+U (U = 1.7 eV on Mn)", "program": "dft", "known_error": "In our tests on 74 crystals, none a known magnet or with a U, 83 quadrupole couplings lay typically 10% from the measured ones, but small ones can be far off, and in four salts with nearly degenerate d orbitals Fe's Mössbauer splittings were mostly 1.6 to 3 times too large."}, "notes": ["The gradients are for atoms at rest. Vzz is the tensor's principal value of largest size. A coupling is the size of eQVzz/h, for the isotope's tabulated quadrupole moment Q (Stone, IAEA, INDC(NDS)-0833, 2021). A site's number counts its element's sites in the structure's order.", "We haven't compared a gradient at Ac with measurement, so the known error doesn't cover it.", "The gradients are those of the magnetic state, whose order, uneven filling of the orbitals or slight distortion can give a site a gradient or an asymmetry that the structure's symmetry forbids. Where it makes a site's atoms differ, the largest is given. An NQR line leaves out the hyperfine field of that order, which would split it.", "The values leave out spin–orbit coupling.", "The remaining notes are on the crystal's structure and ground state.", "In our tests on oxides, the gap in r²SCAN with a U missed measured ones by 0.5 eV on average, and was about as often too wide as too narrow.", "r²SCAN+U can choose the wrong magnetic order, or give one to a crystal that really has none."], "caution": "The crystal's structure or ground state is in some doubt; see the notes after the results.", "structure": {"cell": {"a": 8.29, "b": 15.704, "c": 3.909}, "sites": [["Ba", "4e", 0.25, 0.25, 0], ["Mn", "4j", 0, 0.1241, 0.5], ["Mn", "4j", 0, 0.3738, 0.5], ["Ac", "4g", 0.2645, 0, 0], ["O", "2c", 0.5, 0, 0.5], ["O", "4i", 0, 0.0985, 0], ["O", "4i", 0, 0.3803, 0], ["O", "4j", 0, 0.2539, 0.5], ["O", "8q", 0.2289, 0.1114, 0.5]], "relaxed_in": "r²SCAN+U (U = 1.7 eV on Mn)", "starting_structure": "a guess, made by putting other elements into another crystal's structure, and relaxing or resizing it with learned potentials"}, "values": {"sites": {"Ba": {"Vzz_1e21_V_per_m2": 6.08, "asymmetry": 0.66, "isotope": "137Ba", "quadrupole_coupling_size_MHz": 34.7, "highest_NQR_line_MHz": 18.6}, "Mn1": {"Vzz_1e21_V_per_m2": -2.98, "asymmetry": 0.63, "Vzz_axis": "along a (towards a neighbouring O)", "isotope": "55Mn", "quadrupole_coupling_size_MHz": 23.8, "highest_NQR_line_MHz": 6.68}, "Mn2": {"Vzz_1e21_V_per_m2": -0.74, "asymmetry": 0.04, "Vzz_axis": "along c (towards a neighbouring O)", "isotope": "55Mn", "quadrupole_coupling_size_MHz": 5.93, "highest_NQR_line_MHz": 1.78}, "Ac": {"Vzz_1e21_V_per_m2": -11.0, "asymmetry": 0.46}, "O1": {"Vzz_1e21_V_per_m2": 6.54, "asymmetry": 0.26, "isotope": "17O", "quadrupole_coupling_size_MHz": 4.05, "highest_NQR_line_MHz": 1.2}, "O2": {"Vzz_1e21_V_per_m2": 8.69, "asymmetry": 0.63, "isotope": "17O", "quadrupole_coupling_size_MHz": 5.38, "highest_NQR_line_MHz": 1.51}, "O3": {"Vzz_1e21_V_per_m2": 7.92, "asymmetry": 0.28, "isotope": "17O", "quadrupole_coupling_size_MHz": 4.91, "highest_NQR_line_MHz": 1.45}, "O4": {"Vzz_1e21_V_per_m2": 8.79, "asymmetry": 0.12, "isotope": "17O", "quadrupole_coupling_size_MHz": 5.44, "highest_NQR_line_MHz": 1.63}, "O5": {"Vzz_1e21_V_per_m2": 6.47, "asymmetry": 0.45, "isotope": "17O", "quadrupole_coupling_size_MHz": 4.01, "highest_NQR_line_MHz": 1.16}}}, "ground_state": {"method": "r²SCAN+U", "program": "dft", "energy_above_hull_meV_per_atom": 0, "magnetic_order": "antiferromagnetic"}, "notes_on_the_results": {"notes": ["By Löwdin's projections, Mn1's d orbitals hold 5.08 electrons, and dxy + dx²−y² − (dxz + dyz)/2 − dz² is +0.18, with z along the axis of Vzz; Mn2's d orbitals hold 5.06 electrons, and dxy + dx²−y² − (dxz + dyz)/2 − dz² is +0.10, with z along the axis of Vzz. These counts move charge from anions to cations, so they compare only between sites with like neighbours, and to about 0.03 electron. A positive imbalance makes Vzz more positive, but uneven p orbitals, which aren't counted, often outweigh it.", "The remaining notes are on the crystal's structure and ground state.", "The electrons with a U may settle in several states, and this is the lowest that a search found in this cell."]}, "run_times": {"this_property": ["r²SCAN+U single point with electric field gradients (38 atoms, 200 k-points, spin-polarised): 2.7 min on 16 vCPUs (Intel Xeon).", "r²SCAN+U single point (38 atoms, 200 k-points, spin-polarised): 3.2 min on 16 vCPUs (Intel Xeon).", "Together these used 95 vCPU-minutes."]}}